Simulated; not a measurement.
{"formula": "Cs3Ca2CuCl9", "space_group": "C2/m", "property": "relaxed structure and formation energy", "method": {"name": "r²SCAN+rVV10", "program": "dft"}, "notes": ["A learned potential took the relaxation's first steps, and DFT finished it. No distortion of lower symmetry was looked for, except any that an order of spins or orbitals brings, so the crystal may be unstable against one.", "The hull is built from a list of measured and predicted phases of these elements, in the same method. Most of those were relaxed by a learned potential and then loosely by DFT, which in a few left the potential's cell as it was.", "In our tests the cohesive energies of 22 transition metals missed by 0.4 eV per atom on average, and a compound carries its elements' errors in proportion.", "A label such as Cs1 counts that element's sites, in the structure's order.", "The formation energy is relative to bcc Cs, fcc Ca, fcc Cu and Cl₂ molecules.", "Our list of phases has no other structure of this formula, so none was compared.", "Without a U, the gap in r²SCAN+rVV10 of a compound with moments on an open d shell can be several times too narrow.", "r²SCAN+rVV10 can choose the wrong magnetic order, or give one to a crystal that really has none."], "caution": "Some of these results are doubtful; see the notes after them.", "values": {"formation_energy_eV_per_atom": -2.26, "energy_above_hull_meV_per_atom": 27, "cohesive_energy_eV_per_atom": 3.77, "band_gap_eV": 0.6, "gap_is_direct": false, "least_direct_gap_eV": 0.64, "density_g_per_cm3": 3.36, "volume_Å3_per_atom": 28.37, "magnetic_order": "ferromagnetic", "kind_of_order_is_decided_in_this_method": false, "net_moment_μB_per_formula_unit": 1.0, "dimensions_of_bonding": 3, "is_polar": false, "nearest_neighbours_Å": {"Cu–Cl": 2.28, "Ca–Cl": 2.65, "Cs–Cl": 3.6}, "neighbours": {"Cs1 and Cs2": "12 Cl at 3.60 to 3.88 Å [CsCl₁₂ cuboctahedron]", "Ca": "6 Cl at 2.65 to 2.75 Å [CaCl₆ octahedron]", "Cu": "6 Cl (2 at 2.28 and 4 at 2.54 Å) [CuCl₆ octahedron, uneven bonds]", "Cl1 and Cl2": "2 Ca at 2.65 to 2.69 Å (180° apart) and 4 Cs at 3.67 to 3.72 Å", "Cl3 and Cl4": "1 Cu at 2.28 to 2.54 Å, 1 Ca at 2.68 to 2.75 Å and 4 Cs at 3.60 to 3.88 Å"}, "lowest_mixture_of_other_formulas": [{"formula": "CsCaCl3", "space_group": "Pm-3m", "share_of_atoms": 0.667, "formation_energy_eV_per_atom": -2.691, "structure_is_from": "the Materials Project"}, {"formula": "CsCuCl3", "space_group": "P6_122", "share_of_atoms": 0.333, "formation_energy_eV_per_atom": -1.479, "structure_is_from": "the Materials Project"}], "energy_above_that_mixture_meV_per_atom": 27}, "structure": {"cell": {"a": 12.671, "b": 7.439, "c": 9.034, "beta": 91.7}, "sites": [["Cs", "2a", 0, 0, 0], ["Cs", "4i", 0.3374, 0, 0.3324], ["Ca", "4i", 0.3305, 0, 0.82], ["Cu", "2c", 0, 0, 0.5], ["Cl", "2b", 0, 0.5, 0], ["Cl", "4e", 0.25, 0.25, 0], ["Cl", "4i", 0.1441, 0, 0.6573], ["Cl", "8j", 0.0861, 0.2403, 0.3454]], "relaxed_in": "r²SCAN+rVV10", "before_relaxation": {"source": "a calculated one from the Alexandria database", "space_group": "P-3m1", "cell": {"a": 7.501, "c": 9.207}, "sites": [["Cs", "1a", 0, 0, 0], ["Cs", "2d", "1/3", "2/3", 0.3356], ["Ca", "2d", "1/3", "2/3", 0.8217], ["Cu", "1b", 0, 0, 0.5], ["Cl", "3e", 0.5, 0, 0], ["Cl", "6i", 0.1572, 0.8428, 0.655]]}}, "notes_on_the_results": {"notes": ["Another state ties with parallel spins, which are shown by convention.", "The crystal's relaxation began in space group P-3m1 with 15 atoms in the primitive cell, and didn't keep that symmetry.", "Through its 6 Cl, Ca shares corners with 3 Ca (Ca–Cl–Ca 180°) and 3 Cu. Through its 6 Cl, Cu shares corners with 6 Ca. That count leaves out Cs.", "The magnetic order is undecided, since the lowest states are too close to rank with confidence.", "The starting structure's symmetry leaves electrons in a partly filled degenerate level, so strains that split it were tried too, and led to this state.", "The band gap is indirect, from the zone-boundary point k = (0, 0, 0.5) to the zone-boundary point k = (1, 0, −0.5). Both edges of the gap belong to the minority spin. The least direct gap within one spin lies at the zone-boundary point k = (1, 0, −0.5). Here k is in the reciprocal axes of the conventional cell."], "on_the_method": {"known_error": "On compounds with a large volume per atom in our tests, it missed measured formation enthalpies by 0.06 eV per atom and volumes by 1.7% on average. Its competing phases and elements may have used any of our builds. Put on one zero, their energies agreed within 0.13 meV per atom in nine of ten, but about one magnetic run in fifty ended in another state."}}, "run_times": {"relaxation_and_ground_state": ["The learned potential PET-MAD, first guess at the structure, which DFT may not use (15 atoms): 17 s on 4 vCPUs (Intel Xeon).", "r²SCAN+rVV10 single point, 2 runs (15 atoms): 16 s (100 k-points, light settings) and 22 s (18 k-points, spin-polarised) on 4 vCPUs (Intel Xeon).", "r²SCAN+rVV10 single point, 13 runs (spin-polarised): from 8 s (15 atoms, 100 k-points, light settings) to 48 s (30 atoms, 48 k-points) on 16 vCPUs (Intel Xeon), summing to 4.8 min.", "r²SCAN+rVV10 relaxation, 3 runs (spin-polarised): from 17 s (15 atoms, 100 k-points, 5 steps) to 43 s (30 atoms, 24 k-points, 7 steps) on 16 vCPUs (Intel Xeon), summing to 82 s.", "r²SCAN+rVV10 single point with band energies, 2 runs (15 atoms, 84 k-points, spin-polarised): 24 s (bands at 37 k-points) and 37 s (bands at 104 k-points) on 16 vCPUs (Intel Xeon).", "Together these used 2.0 vCPU-hours."]}}